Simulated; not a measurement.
{"step": "N(CH3)2* → CH3NCH2* + H*", "covered_by": "Si*, 18 in the cell, or 11.8 a nm²", "face": "TaSi₂(10-12)", "about": "Part of a network of reactions for the thermal atomic layer deposition of TaSi2 on itself. The slab was cut from the crystal at rev-vdW-DF2's lattice (a = 4.800, c = 6.586 Å), and is 7.6 Å thick, with its lowest 52% of atoms held and Si outermost. In rev-vdW-DF2 it had the lowest surface energy of 24 endings of 6 low-index faces that aren't polar, each in its smallest cell, at chemical potentials midway between those of the film's equilibria with its two neighbouring solids. In rev-vdW-DF2's tests of this slab with Cl, CO and an adatom, a finer k-mesh than the energies' moved an energy of adsorption by up to 0.009 eV (0.6%), a wider cell (where the site was the same) by 0.01 eV (0.7%), and more held layers by 0.06 eV (3.8%), where the percentages are of those energies' mean size.", "method": "Plane-wave PAW DFT in our DFT code. rev-vdW-DF2 made the structures and vibrations, from starts that learned potentials proposed, and r²SCAN+rVV10, optB88-vdW and RPBE are single points on those structures. optB88-vdW is close kin to rev-vdW-DF2, so their agreement shows little. RPBE has no dispersion, so it binds large fragments too weakly, to the slab and to each other. A star marks what is adsorbed. Energies are electronic, with no zero-point energy unless they say so. PET-MAD ran with D3 dispersion. The slab is Ta27Si60, with its lowest 45 atoms held, in a cell of 1.53 nm² by 27.5 Å, with a dipole correction. Its k-mesh is 2×2 shifted for structures and 3×3 shifted for energies, which are extrapolated from a Gaussian smearing of 0.2 eV. Each energy had a search for lower electronic states. rev-vdW-DF2's also tested for a magnet, and the other methods have spin only where it found one. In a bond or a structure the slab's atoms are marked (s) and the layer's (l), and z is from the slab's highest atom under the layer alone. Atoms count as bonded within 1.22 times the sum of their covalent radii plus 0.1 Å, and hollows of different stacking aren't told apart. Wavenumbers are with the slab held still, so by the reduced mass the stretch of a bond to one of its atoms is too low, by up to about half where that atom is much the lighter. The layer is held still too, so the stretch of a heavy atom's bond to one of its light atoms can be several times too low. The layer serves as the surface. Its atoms stay near their places in the lowest arrangement found in which all touch the slab, and none of the slab's moves by over about 1.8 Å. Each energy is taken against that layer alone. Whatever the equation names is added to the whole layer. Whether such a layer would form, or last at a process's temperature, isn't tested here. Each reactant and product is at its lowest found, in a cell of its own with the whole layer.", "the_layer_alone_in_rev-vdW-DF2": {"copies_by_their_bonds": {"Si to 1 Si and 1 Ta": 5, "Si to 3 Si and 1 Ta": 4, "Si to 2 Si and 2 Ta": 4, "Si to 1 Si": 2, "Si to 4 Si and 2 Ta": 1, "Si to 1 Si and 2 Ta": 1, "no bond to the slab": 1}, "contacts_of_bonding_length_between_copies": {"Si–Si": 20}, "it_rebuilds_the_face": "It moves atoms of the slab by up to about 1.6 Å."}, "search": "The learned potential PET-MAD began 18 scans and 40 guesses with the bonds half made, and refined the lowest. DFT tried 3 of its lowest paths, and a lower one may exist. Moves between sites are taken to be faster than the step.", "known_errors": ["Against 15 barriers of small molecules on Ru, Rh, Ir and NiAl, derived from measurements (three are those of functionals that match molecular beams, one of them RPBE), the mean absolute error was 0.41 eV (46% of the mean size) in rev-vdW-DF2, 0.50 (55%) in r²SCAN+rVV10, 0.35 (39%) in optB88-vdW and 0.16 (18%) in RPBE. On average rev-vdW-DF2 put the 7 from the gas 0.56 eV (77%) too low, the 5 splittings on the surface 0.29 eV (31%) too low and the 3 recombinations 0.28 eV (22%) too high. In rev-vdW-DF2, 29 differences between them of over 0.2 eV (0.87 on average) were 58% off, and 86% had the right sign. So rev-vdW-DF2 missed our pass mark (0.2 eV and 25%, with differences under 50% off and 85% right in sign). RPBE met it. Trends between faces are barely tested. No measured case had a halogen, a precursor or a large ligand, or was on Mo or a silicide.", "That check is of clean faces. Among spectators only two values were checked, water's binding among O on Ru and CO's barrier to burning among O on Rh (with 0.44 of a layer, against the measured 0.5), and the mean absolute error was 0.18 eV (20% of the mean size) in rev-vdW-DF2, 0.33 (37%) in r²SCAN+rVV10, 0.18 (21%) in optB88-vdW and 0.27 (30%) in RPBE. These are too few for a pass.", "A lower arrangement may exist. A fragment that is no step's reactant has seldom had such a start.", "Of 161 random states and tops on covered faces, a search twice as long from another seed found one lower by over 0.1 eV for 29 (18%), by 1.12 eV at most, and only a higher one for 25. It found one for 1 of the 2 that had none.", "In 14 random cases with no spin in the narrower cells, VASP's r²SCAN+rVV10 gave the saddles' heights over their two ends within 0.008 eV of this program's on average (1.0% of their mean size), and 0.04 eV at worst."], "outcome": "The top is a saddle that was converged on DFT's forces, with a negative curvature along its mode. DFT relaxations from its two sides gave the structures before and after it. Those could stop at 0.05 eV/Å, so either may be a shelf and no true minimum.", "top_above_the_reactants_eV": {"covered": {"rev-vdW-DF2": 1.37, "r²SCAN+rVV10": 1.37, "optB88-vdW": 1.4, "RPBE": 1.61, "range": "0.24 eV, 17% of their mean size (0.03 eV without RPBE)"}, "clean": {"rev-vdW-DF2": 1.52, "r²SCAN+rVV10": 1.64, "optB88-vdW": 1.57, "RPBE": 1.57}}, "top_above_the_products_eV": {"covered": {"rev-vdW-DF2": 1.62, "r²SCAN+rVV10": 1.86, "optB88-vdW": 1.63, "RPBE": 1.71, "range": "0.24 eV, 14% of their mean size (0.24 eV without RPBE)"}, "clean": {"rev-vdW-DF2": 1.31, "r²SCAN+rVV10": 1.43, "optB88-vdW": 1.34, "RPBE": 1.25}}, "reaction_energy_eV": {"covered": {"rev-vdW-DF2": -0.25, "r²SCAN+rVV10": -0.49, "optB88-vdW": -0.24, "RPBE": -0.1, "range": "0.39 eV, 144% of their mean size (0.25 eV without RPBE)", "signs": "agree"}, "clean": {"rev-vdW-DF2": 0.21, "r²SCAN+rVV10": 0.21, "optB88-vdW": 0.22, "RPBE": 0.33}}, "rise_of_the_top_from_the_clean_face_eV": {"rev-vdW-DF2": 0.01, "r²SCAN+rVV10": -0.11, "optB88-vdW": -0.06, "RPBE": -0.17, "range": "0.18 eV, of values near zero (0.12 eV without RPBE)", "signs": "too near zero to tell"}, "rates": {"about": "By transition-state theory, at kT/h over the highest in free energy of the top and the two sides, with no tunnelling, diffusion or count of equivalent paths. Where two fragments meet, a constant is per site, and is to be multiplied by both coverages. The adsorbate's atoms vibrate harmonically on a rigid slab, with imaginary modes and those under 50 cm⁻¹ raised to that, which understates the entropy of what is loosely bound. They leave out the layer's own vibrations and the entropy of its arrangements.", "°C": [200, 300, 400], "forward": {"rev-vdW-DF2_zero_point_change_to_the_top_eV": -0.16, "rev-vdW-DF2_prefactor_over_the_top_at_300_°C_per_s": "2.0e+12", "log10_rate_constant_per_s": {"rev-vdW-DF2": [-0.7, 1.6, 3.3], "r²SCAN+rVV10": [-0.6, 1.7, 3.3], "optB88-vdW": [-0.9, 1.4, 3.1], "RPBE": [-3.2, -0.5, 1.5], "range": [2.6, 2.2, 1.8], "range_without_RPBE": [0.3, 0.3, 0.2]}}, "backward": {"rev-vdW-DF2_zero_point_change_to_the_top_eV": -0.06, "rev-vdW-DF2_prefactor_over_the_top_at_300_°C_per_s": "1.6e+13", "log10_rate_constant_per_s": {"rev-vdW-DF2": [-3.5, -0.5, 1.6], "r²SCAN+rVV10": [-6.0, -2.6, -0.2], "optB88-vdW": [-3.6, -0.6, 1.5], "RPBE": [-4.4, -1.3, 0.9], "range": [2.5, 2.1, 1.8], "range_without_RPBE": [2.5, 2.1, 1.8]}}}, "in_rev-vdW-DF2": {"apart": {"N(CH3)2*": "N to 1 Si", "CH3NCH2*": "C to 1 Si; N to 1 Si", "H*": "H to 1 Si"}, "along_the_path": {"before": {"eV_against_the_top_on_the_structures_mesh": -1.33, "parting_C1–H3_Å": 1.11, "bonded": "N to 1 Si"}, "top": {"eV_against_the_top_on_the_structures_mesh": 0.0, "parting_C1–H3_Å": 1.88, "bonded": "H to 1 Si; N to 1 Si"}, "after": {"eV_against_the_top_on_the_structures_mesh": -0.17, "parting_C1–H3_Å": 3.55, "bonded": "H to 1 Si; N to 1 Si"}}, "at_the_top": {"bonds_to_the_slab_Å": {"H3–Si(l)": [1.61], "N5–Si(l)": [1.82]}, "own_bonds_Å": {"C1–H2": 1.09, "C1–H4": 1.09, "C1–N5": 1.33, "N5–C6": 1.47, "C6–H7": 1.1, "C6–H8": 1.1, "C6–H9": 1.1}, "bader_charge_e": -0.84, "bader_charges_e": {"C1": 0.5, "H2": 0.07, "H3": -0.48, "H4": 0.07, "N5": -1.41, "C6": 0.31, "H7": 0.04, "H8": 0.03, "H9": 0.03}, "work_function_eV": {"the_layer_alone": 4.92, "with_it": 4.13}, "wavenumbers_cm-1": "366i 66 92 114 185 252 328 408 517 674 744 925 968 1073 1085 1225 1275 1384 1397 1427 1432 1488 2925 2999 3016 3034 3126", "structure_Å": "C1 0.00 0.00 3.23; H2 0.72 0.42 3.93; H3 1.10 -0.19 1.71; H4 -0.07 -1.09 3.13; N5 -1.03 0.74 2.82; C6 -1.08 2.15 3.23; H7 -0.19 2.70 2.88; H8 -1.15 2.21 4.33; H9 -1.97 2.63 2.79; Si(l) 1.22 -1.09 0.37; Si(l) -1.88 0.20 1.30"}}, "run_times": ["a search for a fragment's layers with the learned potential PET-MAD (120 atoms): 3,167 s on 16 vCPUs (AMD EPYC).", "anneals by molecular dynamics, and relaxations with a learned potential, and not DFT (105 atoms): 94 s on one shared H100.", "relaxations with a learned potential, and not DFT (105 atoms): 2 s on one shared H100.", "rev-vdW-DF2 relaxation of a slab in our DFT code, 5 runs (105 atoms): 73 to 184 s each on 16 vCPUs (AMD EPYC, Intel Xeon).", "rev-vdW-DF2 single point on a slab in our DFT code, with a search for lower electronic states, 4 runs (105 to 114 atoms): 32 to 526 s each on 16 vCPUs (AMD EPYC, Intel Xeon).", "a search for a fragment's poses with the learned potential PET-MAD (114 atoms): 917 s on 16 vCPUs (AMD EPYC).", "a search for a step's saddles with the learned potential PET-MAD (114 atoms): 1,045 s on 16 vCPUs (AMD EPYC).", "rev-vdW-DF2 search for a saddle and its ends in our DFT code, with the learned potential PET-MAD choosing the steps (114 atoms): 2,786 s on 16 vCPUs (Intel Xeon).", "r²SCAN+rVV10 single point on a slab in our DFT code, with a search for lower electronic states, 2 runs (105 to 114 atoms): 341 to 628 s each on 16 vCPUs (AMD EPYC, Intel Xeon).", "optB88-vdW single point on a slab in our DFT code, with a search for lower electronic states, 2 runs (105 to 114 atoms): 74 to 132 s each on 16 vCPUs (AMD EPYC).", "RPBE single point on a slab in our DFT code, with a search for lower electronic states, 2 runs (105 to 114 atoms): 79 to 148 s each on 16 vCPUs (AMD EPYC, Intel Xeon).", "rev-vdW-DF2 force constants of an adsorbate by finite differences in our DFT code, 2 runs (114 atoms): 823 to 866 s each on 16 vCPUs (AMD EPYC, Intel Xeon)."]}